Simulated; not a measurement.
{"formula": "C8H12Br2O4", "space_group": "P2_1/c", "property": "refractive index and optical absorption", "method": {"name": "r²SCAN+rVV10 by independent particles, moved to HSE06's gap, without excitons, local fields, phonons or spin–orbit coupling", "program": "dft", "known_error": "In our tests on three crystals of molecules or rare-gas atoms the refractive index was 6 to 9% too high, partly because their relaxed cells are denser than the measured ones."}, "notes": ["Local fields, which are strong in a molecule or a molecular ion, would lower the index most along its bonds, and can halve the birefringence, though they hardly changed a carbonate's.", "The onsets rest on HSE06's gap, which is too narrow in such crystals, and leave out excitons, which lower a real edge and so take back much of that error, or reverse it. In our two tests, that gap lay 0.3 and 0.4 eV above the measured edge of absorption.", "Coordinates of k are in the reciprocal axes of the conventional cell.", "The remaining notes are on the crystal's structure and ground state.", "In a crystal of molecules, the gap in r²SCAN+rVV10 was typically 35 to 45% narrower than by G₀W₀ in our tests."], "values": {"refractive_index_at_long_wavelengths": 1.65, "electronic_permittivity": 2.71, "refractive_index_at_589_nm": 1.67, "refractive_index_at_589_nm_by_polarisation": {"at 34° from a": 1.62, "at 35° from c": 1.65, "along b": 1.73}, "birefringence_at_long_wavelengths": 0.102, "birefringence_at_589_nm": 0.112, "abbe_number": 48, "onset_of_direct_absorption_at_1_per_μm_eV": 5.74, "onset_above_band_gap_eV": 0.06, "onset_of_direct_absorption_at_10_per_μm_eV": 5.8, "direct_absorption_at_589_nm_per_μm": 0, "efficiency_of_an_ideal_solar_cell_0.5_μm_thick_by_direct_absorption_percent": 0.0}, "structure": {"cell": {"a": 4.365, "b": 11.834, "c": 10.459, "beta": 90.84}, "sites": [["C", "4e", 0.0575, 0.0017, 0.3161], ["C", "4e", 0.0706, 0.0411, 0.4532], ["C", "4e", 0.2302, 0.0796, 0.2286], ["C", "4e", 0.2939, 0.1398, 0.0171], ["H", "4e", 0.0561, 0.6211, 0.0456], ["H", "4e", 0.1754, 0.0119, 0.7186], ["H", "4e", 0.1817, 0.124, 0.9256], ["H", "4e", 0.3072, 0.0609, 0.4805], ["H", "4e", 0.2836, 0.2291, 0.0417], ["H", "4e", 0.5322, 0.1122, 0.0167], ["O", "4e", 0.1243, 0.0745, 0.1089], ["O", "4e", 0.4451, 0.1373, 0.2637], ["Br", "4e", 0.2585, 0.6476, 0.7928]], "relaxed_in": "r²SCAN+rVV10", "starting_structure": "a measured one from the Crystallography Open Database"}, "ground_state": {"method": "r²SCAN+rVV10", "program": "dft", "energy_above_hull_meV_per_atom": 206, "magnetic_order": "none"}, "notes_on_the_results": {"notes": ["Every transition is moved up by 1.14 eV, which makes the least direct gap 5.74 eV, as in HSE06. The band gap in HSE06 is 5.69 eV, and without phonons nothing is absorbed between the two.", "The transition across r²SCAN+rVV10's least direct gap, at a point near k = (0.21, 0, −0.42), is weak: its Kane energy 2|p|²/m is 0.08 eV, as a mean over polarisations. The first transition at that point whose mean Kane energy is 1 eV or more lies 1.28 eV higher. But absorption is strong just above that gap, so the transition across the least direct gap doesn't describe the edge.", "Some polarisation reaches 1 per μm at 5.74 eV, and at 5.89 eV all of them do, a spread of 0.15 eV. The first polarisation lies at 17° from a and the last at 22° from c, 85° apart.", "Up to 13 eV, the mean ε₂, smoothed by 0.1 eV, has 6 peaks, of which the lowest in energy and the most prominent are 0.83 at 6.0 eV, 1.3 at 7.0 eV, 3.0 at 8.5 eV and 2.9 at 10.3 eV.", "The remaining notes are on the crystal's structure and ground state.", "Its volume ends 7% smaller than in the measured structure from which it began. The calculation leaves out thermal and zero-point expansion."]}, "run_times": {"this_property": ["HSE06 single point with band energies (52 atoms, 12 k-points, bands at 7 k-points): 20 s on 16 vCPUs (AMD EPYC).", "r²SCAN+rVV10 single point with independent-particle optics (52 atoms, 32 k-points, 211 bands, k·p interpolation between the k-points): 40 s on 16 vCPUs (AMD EPYC).", "r²SCAN+rVV10 single point with independent-particle optics (52 atoms, 32 k-points, 1 k-point for the optics, 86 empty bands): 22 s on 16 vCPUs (AMD EPYC).", "Together these used 22 vCPU-minutes."]}}